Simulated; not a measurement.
{"formula": "Rb5SbS4Br2", "space_group": "Amm2", "property": "electric field gradients and quadrupole couplings", "method": {"name": "r²SCAN+rVV10", "program": "dft", "known_error": "In our tests on 74 crystals, 83 quadrupole couplings of various elements lay typically 10% from the measured ones, and within 25% four times in five, though small ones can be far off."}, "notes": ["The gradients are for atoms at rest. Vzz is the tensor's principal value of largest size. A coupling is the size of eQVzz/h, for the isotope's tabulated quadrupole moment Q (Stone, IAEA, INDC(NDS)-0833, 2021). A site's number counts its element's sites in the structure's order.", "Spin–orbit coupling is left out, which can move the gradients at and beside Sb. In our tests it moved some heavy elements' by next to nothing, and Bi's in Bi₂Se₃ by over half.", "The remaining notes are on the crystal's structure and ground state.", "The gap in r²SCAN+rVV10 is typically 20 to 30% too narrow, by our tests."], "values": {"sites": {"Rb1": {"Vzz_1e21_V_per_m2": 2.76, "asymmetry": 0.19, "isotope": "87Rb", "quadrupole_coupling_size_MHz": 8.91, "highest_NQR_line_MHz": 4.48}, "Rb2": {"Vzz_1e21_V_per_m2": 4.7, "asymmetry": 0.65, "isotope": "87Rb", "quadrupole_coupling_size_MHz": 15.2, "highest_NQR_line_MHz": 8.1}, "Sb": {"Vzz_1e21_V_per_m2": 1.72, "asymmetry": 0.46, "isotope": "121Sb", "quadrupole_coupling_size_MHz": 22.6, "highest_NQR_line_MHz": 6.52}, "S1": {"Vzz_1e21_V_per_m2": 19.3, "asymmetry": 0.05, "isotope": "33S", "quadrupole_coupling_size_MHz": 32.4, "highest_NQR_line_MHz": 16.2}, "S2": {"Vzz_1e21_V_per_m2": 19.5, "asymmetry": 0.06, "isotope": "33S", "quadrupole_coupling_size_MHz": 32.8, "highest_NQR_line_MHz": 16.4}, "Br": {"Vzz_1e21_V_per_m2": -4.6, "asymmetry": 0.09, "Vzz_axis": "along c", "isotope": "79Br", "quadrupole_coupling_size_MHz": 34.3, "highest_NQR_line_MHz": 17.2}}}, "structure": {"cell": {"a": 10.108, "b": 11.038, "c": 7.954}, "sites": [["Rb", "2a", 0, 0, 0], ["Rb", "8f", 0.2664, 0.1915, 0.4679], ["Sb", "2b", 0.5, 0, 0.9461], ["S", "4c", 0.3101, 0, 0.1157], ["S", "4e", 0.5, 0.1686, 0.7676], ["Br", "4d", 0, 0.2288, 0.7224]], "relaxed_in": "r²SCAN+rVV10", "starting_structure": "a calculated one from the Alexandria database"}, "ground_state": {"method": "r²SCAN+rVV10", "program": "dft", "energy_above_hull_meV_per_atom": 55, "magnetic_order": "none"}, "notes_on_the_results": {"notes": ["Among the atoms of Br, Vzz lies along 2 different directions.", "By Löwdin's projections, Br's p orbital along the axis of Vzz holds 1.94 electrons, and the two across it 1.93 each on average. These counts move charge from anions to cations, so they compare only between sites with like neighbours, and to about 0.03 electron. In our tests an imbalance of under 0.2 electron followed the gradient poorly."]}, "run_times": {"this_property": ["r²SCAN+rVV10 single point with electric field gradients (12 atoms, 96 k-points): 36 s on 4 vCPUs (Intel Xeon).", "r²SCAN+rVV10 single point (12 atoms, 96 k-points): 49 s on 4 vCPUs (Intel Xeon).", "Together these used 5.7 vCPU-minutes."]}}